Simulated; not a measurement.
{"formula": "K2CdBr2F2", "space_group": "I4/mmm", "property": "effective masses", "method": {"name": "r²SCAN+rVV10 without spin–orbit coupling or phonons, as the bare bands' conductivity masses, averaged over each edge's carriers at 300 K", "program": "The DFT code and BoltzTraP2 26.3.1", "known_error": "We have no test on bands as narrow as its holes', whose masses depend strongly on the functional, and whose real carriers often hop as small polarons, while in our tests the electrons' masses of 12 semiconductors were 8% off HSE06's."}, "notes": ["A carrier's mass is the harmonic mean over directions.", "The distance to the next band is the least at one k-point, among the states within 0.1 eV of the edge.", "Spin–orbit coupling splits a degenerate valence top, and can make the holes' density-of-states mass lighter.", "Coordinates of k are in the reciprocal axes of the conventional cell.", "The remaining notes are on the crystal's structure and ground state.", "The gap of a halide in r²SCAN+rVV10 is typically 25 to 35% too narrow, by our tests."], "values": {"electron_mass_mₑ": 0.45, "electron_masses_by_direction_mₑ": {"in the ab plane": 0.52, "along c": 0.36}, "electron_density_of_states_mass_mₑ": 0.45, "effective_density_of_conduction_states_at_300_K_per_cm3": 7.5e+18, "conduction_bottom_at": "Γ", "distance_to_the_next_conduction_band_eV": 3.25, "hole_mass_mₑ": 3.4, "hole_masses_by_direction_mₑ": {"in the ab plane": 2.6, "along c": 8.1}, "hole_density_of_states_mass_mₑ": 6.1, "effective_density_of_valence_states_at_300_K_per_cm3": 3.8e+20, "valence_top_at": "zone-boundary point k = (0, 0, 1)", "distance_to_the_next_valence_band_eV": 0.0}, "structure": {"cell": {"a": 4.521, "c": 15.849}, "sites": [["K", "4e", 0, 0, 0.3815], ["Cd", "2a", 0, 0, 0], ["Br", "4e", 0, 0, 0.1686], ["F", "4c", 0, 0.5, 0]], "relaxed_in": "r²SCAN+rVV10", "starting_structure": "a calculated one from the Alexandria database"}, "ground_state": {"method": "r²SCAN+rVV10", "program": "dft", "energy_above_hull_meV_per_atom": 0, "magnetic_order": "none"}, "notes_on_the_results": {"notes": ["Two bands meet at the valence top, to within 5 meV."]}, "run_times": {"this_property": ["r²SCAN+rVV10 single point with band energies, 2 runs (7 atoms, 75 k-points): 6 s (bands at 23 k-points) and 14 s (bands at 48 k-points) on 4 vCPUs (Intel Xeon).", "r²SCAN+rVV10 single point with band energies, 4 runs (7 atoms, 75 k-points): from 5 s (bands at 261 k-points) to 11 s (bands at 320 k-points) on 16 vCPUs (Intel Xeon), summing to 29 s.", "BoltzTraP2, band interpolation and Boltzmann transport (7 atoms, 5 bands, 556 irreducible k-points): 20 s on 4 vCPUs (Intel Xeon).", "Together these used 10 vCPU-minutes."]}}